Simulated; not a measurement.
{"formula": "Sr2RuO4", "space_group": "I4/mmm", "property": "the elastic constants, and the bulk, shear and Young's moduli", "method": {"name": "small strains, starting from the crystal as relaxed in r²SCAN+D3", "program": "our DFT code", "run_in": "r²SCAN+D3", "as_run": ["Our DFT code strained the relaxed crystal, in r²SCAN+D3."], "in_general": "The cell is strained slightly along each independent direction, its atoms are relaxed, and the elastic constants are read from the stresses, in the ground state's own method and magnetic order. The moduli are Hill's means for a dense polycrystal at 0 K. They say how a perfect crystal gives at first, and nothing of when it yields or breaks. Our DFT code, VASP or ABINIT gives the forces and stresses, and our own scripts fit the constants to them. Outside our DFT code they also relax the atoms, and they correct VASP's stress for its cutoff.", "caveats": ["The ground state's runs didn't search the filling of the open d or f shell, so a state of lower energy, perhaps with a gap, may have been missed."]}, "notes": ["Our DFT code strained the relaxed crystal, in r²SCAN+D3."], "structure": {"cell": {"a": 3.879, "c": 12.646}, "sites": [["Sr", "4e", 0, 0, 0.3537], ["Ru", "2a", 0, 0, 0], ["O", "4c", 0, 0.5, 0], ["O", "4e", 0, 0, 0.1621]], "relaxed_in": "r²SCAN+D3", "starting_structure": "a measured one from the Crystallography Open Database"}, "values": {"bulk_modulus_in_GPa": 151, "shear_modulus_in_GPa": 80, "Young's_modulus_in_GPa": 204}, "notes_on_the_results": {"notes": ["Elastic constants in GPa (atoms relaxed under strains of about 2%, x along a and y in the plane of a and b): C₁₁ = 324, C₁₂ = 64.2, C₁₃ = 81.0, C₃₃ = 261, C₄₄ = 65.1, C₆₆ = 59.6.", "A polycrystal, by Hill's mean: bulk modulus 151 GPa, shear modulus 79.9 GPa, Young's modulus 204 GPa, Poisson's ratio 0.27."]}, "run_times": {"this_calculation": ["Our DFT code, r²SCAN+D3 relaxation in a fixed cell for the elastic constants, 5 runs (7 atoms, 18×18×18 k-mesh, spin-polarised): from 1.8 min (4 steps) to 5.9 min (5 steps) on 16 vCPUs, summing to 21 min."]}}